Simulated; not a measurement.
{"formula": "NaPO3", "space_group": "P-1", "property": "lattice thermal conductivity", "of": {"temperature_K": 300}, "method": {"name": "the phonons' Boltzmann equation with three-phonon, four-phonon and isotope scattering, and wave-like tunnelling between branches, on forces from r²SCAN", "program": "The DFT code, and phono3py 4.13, with our own scripts for the force constants, the four-phonon rates and the isotopes' scattering", "known_error": "In our test of r²SCAN near 300 K on 44 crystals that are bonded in three dimensions, it lay typically 13% above single crystals' measured values and 50% above polycrystals', and one in ten was off by a factor of 2. Our first tests had four-phonon rates from the quartic constants alone. With this record's method, on r²SCAN's or r²SCAN+rVV10's forces from the DFT code, 68 crystals' conductivities near 300 K lay a median of 12% above their measured values, and missed them by a factor of 1.3 on average. Most of those have no molecular ion."}, "notes": ["The crystal is taken as perfectly ordered, and any mixing of its elements on one kind of site, as in a solid solution, would usually lower the conductivity, and greatly if their masses differ widely.", "The conductivity is a mean over directions, for the perfect lattice as it is at 0 K, whether or not that survives to this temperature.", "The force constants were fitted to the forces in 142 randomly displaced supercells, with Born charges found by perturbation theory with r²SCAN.", "The strongest bonds set the cubic forces' share, which says little of a loosely held atom.", "The carriers' medians are weighted by the heat that each mode carries, and that of the free path needn't be the product of the other two. These medians follow whichever modes still carry the heat, so more scattering can raise them.", "The carriers' speed along a direction is only its part that way, and the figures that name no direction are of the mean.", "Branches are counted from the lowest at each wavevector.", "The phonons' mesh has 245 wavevectors, and a listed mode's share of the heat is that of all its equivalent wavevectors together. The modes nearest Γ also stand for the longer waves that the mesh misses, so their shares, and those of the lowest frequencies, depend on the mesh.", "Tunnelling between branches is in the conductivity, and is left out of the shares of the heat and of the medians.", "An element's sites are numbered in the order in which the structure lists them.", "Wavevectors q are in the reciprocal axes of the conventional cell.", "The remaining notes are on the crystal's structure and ground state.", "The gap in r²SCAN is typically 20 to 30% too narrow, by our tests."], "structure": {"cell": {"a": 7.017, "b": 7.066, "c": 7.832, "alpha": 93.61, "beta": 103.12, "gamma": 90.01}, "sites": [["Na", "2i", 0.0551, 0.2516, 0.2799], ["Na", "2i", 0.256, 0.4769, 0.0148], ["Na", "2i", 0.4215, 0.7434, 0.7017], ["P", "2i", 0.0405, 0.7369, 0.3187], ["P", "2i", 0.2806, 0.9461, 0.1162], ["P", "2i", 0.3792, 0.2644, 0.6784], ["O", "2i", 0.0431, 0.5623, 0.2016], ["O", "2i", 0.1271, 0.7334, 0.5099], ["O", "2i", 0.132, 0.9133, 0.2424], ["O", "2i", 0.1772, 0.1839, 0.7105], ["O", "2i", 0.2424, 0.8062, 0.962], ["O", "2i", 0.2755, 0.1541, 0.0956], ["O", "2i", 0.3658, 0.2694, 0.4873], ["O", "2i", 0.4415, 0.4381, 0.7968], ["O", "2i", 0.4893, 0.9124, 0.247]], "relaxed_in": "r²SCAN", "starting_structure": "a calculated one from the Materials Project"}, "values": {"conductivity_W_per_m_K": 2.0, "conductivity_by_axis_W_per_m_K": {"a": 3.3, "b": 1.4, "c": 1.3}, "principal_conductivities_W_per_m_K": [1.2, 1.5, 3.3], "isotopically_pure_conductivity_W_per_m_K": 2.0, "conductivity_in_100_nm_grains_W_per_m_K": 1.8, "conductivity_by_axis_within_one_100_nm_grain_W_per_m_K": {"a": 3.1, "b": 1.2, "c": 1.1}, "frequency_below_which_heat_is_carried_in_100_nm_grains_cm-1": {"50%": 81, "90%": 724}, "percent_of_heat_by_the_lowest_three_branches_in_100_nm_grains": 46, "lattice_thermal_diffusivity_mm2_per_s": 0.91, "isochoric_heat_capacity_MJ_per_m3_K": 2.22, "heat_carriers": {"median_free_path_nm": 5.5, "median_speed_km_per_s": 2.7, "median_lifetime_ps": 2.2, "percent_of_heat_capacity_that_carries_half_the_heat": 1.8}, "heat_carriers_along_the_best_direction": {"median_speed_km_per_s": 2.1, "median_lifetime_ps": 1.6, "percent_of_heat_capacity_that_carries_half_the_heat": 2.6}, "heat_carriers_along_the_worst_direction": {"median_speed_km_per_s": 1.9, "median_lifetime_ps": 4.8, "percent_of_heat_capacity_that_carries_half_the_heat": 0.34}, "frequency_below_which_heat_is_carried_cm-1": {"50%": 71, "90%": 589}, "percent_of_heat_by_frequency_cm-1": {"0 to 100": 64, "100 to 200": 13, "200 to 300": 3, "300 to 400": 2, "400 to 500": 4, "500 to 600": 5, "600 to 700": 1, "700 to 800": 0, "800 to 900": 1, "900 to 1000": 4, "over 1000": 3}, "percent_of_heat_by_branch": {"1": 21, "2": 19, "3": 12, "4": 4, "5": 3, "6": 3, "7 to 90": 38}, "modes_that_carry_the_most_heat": [{"branch": 1, "at": "q = (0, 1/7, 0)", "equivalent_wavevectors": 2, "frequency_cm-1": 19, "speed_km_per_s": 2.8, "lifetime_ps": 35, "percent_of_heat": 2.7}, {"branch": 2, "at": "q = (0, 1/7, 0)", "equivalent_wavevectors": 2, "frequency_cm-1": 19, "speed_km_per_s": 2.9, "lifetime_ps": 31, "percent_of_heat": 2.4}, {"branch": 1, "at": "q = (1/7, 0, 0)", "equivalent_wavevectors": 2, "frequency_cm-1": 22, "speed_km_per_s": 3.3, "lifetime_ps": 22, "percent_of_heat": 2.3}, {"branch": 1, "at": "q = (0, 0, 1/5)", "equivalent_wavevectors": 2, "frequency_cm-1": 22, "speed_km_per_s": 2.5, "lifetime_ps": 25, "percent_of_heat": 1.9}, {"branch": 3, "at": "q = (1/7, 0, 0)", "equivalent_wavevectors": 2, "frequency_cm-1": 48, "speed_km_per_s": 5.7, "lifetime_ps": 6.2, "percent_of_heat": 1.9}, {"branch": 1, "at": "q = (1/7, 0, −1/5)", "equivalent_wavevectors": 2, "frequency_cm-1": 26, "speed_km_per_s": 2.8, "lifetime_ps": 21, "percent_of_heat": 1.9}, {"branch": 3, "at": "q = (0, 1/7, 0)", "equivalent_wavevectors": 2, "frequency_cm-1": 39, "speed_km_per_s": 5.5, "lifetime_ps": 6.3, "percent_of_heat": 1.8}, {"branch": 3, "at": "q = (0, 0, 1/5)", "equivalent_wavevectors": 2, "frequency_cm-1": 44, "speed_km_per_s": 5.1, "lifetime_ps": 5.2, "percent_of_heat": 1.7}], "heat_capacity_weighted_anharmonic_linewidth_percent_of_frequency": 3.2, "cubic_forces_at_classical_thermal_displacements_percent_of_harmonic": 14, "four_phonon_percent_of_heat_carrying_phonons_scattering": 10, "tunnelling_percent_of_conductivity": 23}, "ground_state": {"method": "r²SCAN", "program": "dft", "energy_above_hull_meV_per_atom": 0, "magnetic_order": "none"}, "notes_on_the_results": {"notes": ["The isotopes' scattering is by Tamura's formula, with each atom's density of modes from our own sum over 11,111 wavevectors, in place of phono3py's widths.", "The four-phonon rates are our own sum of the golden rule. Beside the quartic constants, their amplitude has the cubic ones in second order, which cancel much of the quartic term where stiff bonds swing.", "Resonances, which the three-phonon rates already count, are subtracted from the four-phonon ones, and a rate that then falls below zero is set to zero.", "The direction of the lowest principal value lies 22° from c.", "The conductivity would be 9% higher without four-phonon scattering, and unchanged in the relaxation-time approximation.", "Our own correction for the longest sound waves, which phono3py's mesh samples poorly, gives 10% of the conductivity.", "The grains' walls are taken to scatter every phonon. The conductivity in grains includes 0.47 W/(m K) of tunnelling, which was calculated again with the walls' scattering added to the modes' widths. The values by axis within one grain include tunnelling.", "Tunnelling isn't calculated again for the mean values without four-phonon scattering and with one isotope of each element, but is held at 0.47 W/(m K).", "By the fitted force constants, the lowest optical mode at Γ is 59 cm⁻¹, with 71% of its kinetic energy on O (24% on O9 and 21% on O3) and 22% on P (12% on P1); and the lowest mode of the waves that double the cell, at q = (0, 0, 1/2), is 46 cm⁻¹, moving the atoms mostly along b, with 45% of its kinetic energy on O, 28% on P (12% on P2) and 27% on Na. A mode can be low because its atoms are heavy, so these shares needn't show which atom is held most loosely.", "A separate calculation of its harmonic spectrum, by frozen waves, found no imaginary mode at its own wavevectors."]}, "run_times": {"this_property": ["Drawing of randomly displaced supercells: 8 s on 4 vCPUs (AMD EPYC).", "r²SCAN single point, 146 runs: from 5 s (90 atoms, 4 k-points) to 49 s (150 atoms, 2×2×2 k-mesh) on 16 vCPUs, summing to 37 min.", "r²SCAN DFPT permittivity and Born charges with their ground state (30 atoms, 24 k-points, further k-points of its own for the field's response): 19 s on 16 vCPUs (AMD EPYC).", "phono3py and our own script, phonon Boltzmann transport with three-phonon scattering and randomly sampled four-phonon processes, after a fit of force constants to given forces (30 atoms, 245 three-phonon q-points): 21 min on 60 vCPUs (AMD EPYC).", "Together these used 31 vCPU-hours."]}}